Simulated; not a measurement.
{"formula": "AgCu2SbS4", "space_group": "I-42m", "property": "point defect", "of": {"defect": "Sb vacancy"}, "method": {"name": "HSE06 supercell at one k-point, with the atoms held where r²SCAN left them after a search in PBEsol, and corrected for its size", "program": "VASP 6.6.1, with our DFT code for the band gap and the permittivities, and pydefect 0.10.1 for the correction", "known_error": "This sort of defect wasn't checked systematically, but donors' levels deeper than 0.1 eV were 0.3 eV from measured ones on average, and anion vacancies' 0.5 eV; those tests had no host whose gap r²SCAN closes."}, "notes": ["Charges from +1 to −5 were calculated, in a supercell of 48 atoms whose images lie 10.3 Å apart. There, at one mean-value k-point, away from Γ, VASP relaxed 44 defect structures with PBEsol, and then, with r²SCAN, the best at each charge that the defect held. A relaxation stops, often at its first step in the second functional, once it is predicted to gain under 4 meV more in the first or 8 meV in the second, and that gain is counted. One that runs out of steps may have up to 50 meV left. The size correction (after Kumagai and Oba) uses a static permittivity of 14.9 to 19.5 by axis, from our DFT code's perturbation theory with r²SCAN. That functional gives this crystal next to no gap, so the permittivity is a rough one, from a coarse k-mesh that avoids the points of high symmetry.", "At a charge of −3 or above, the vacancy's holes can bond the anions around it in many ways. So further starting structures brought those anions together, or moved one towards the empty site. The most promising new structures, if any, were also relaxed in r²SCAN, and count where it finds them clearly lower. A still lower one isn't ruled out.", "A shallow level's depth isn't the hybrid's own, since the model takes its mass and permittivity from the study in r²SCAN.", "The values leave out spin–orbit coupling.", "The remaining notes are on the crystal's structure and ground state.", "r²SCAN puts Cu's and Ag's filled d levels too high, so such a compound's gap is typically 0.6 to 1.1 eV too narrow, and can close."], "caution": "Some of these results are doubtful; see the notes after them.", "structure": {"cell": {"a": 5.579, "c": 10.71}, "sites": [["Ag", "2a", 0, 0, 0], ["Cu", "4d", 0, 0.5, 0.25], ["Sb", "2b", 0, 0, 0.5], ["S", "8i", 0.2402, 0.2402, 0.3603]], "relaxed_in": "r²SCAN", "starting_structure": "a calculated one from the Alexandria database"}, "values": {"host_band_gap_eV": 0.71, "stable_charges": [1, 0], "further_charges_may_be_stable": true, "transition_levels": [{"charges": "+1/0", "above_valence_band_eV": 0.71, "below_conduction_band_eV": 0.0, "kind": "shallow donor"}]}, "ground_state": {"method": "r²SCAN", "program": "our DFT code", "energy_above_hull_meV_per_atom": 18, "magnetic_order": "none"}, "notes_on_the_results": {"notes": ["VASP then ran HSE06 on three of the defect's structures and on the perfect cell, with the atoms held. Those are the states that were stable in r²SCAN or might become so, and the hybrid hasn't tested any other charge. The valence-band top is the perfect cell's highest level, moved by r²SCAN's step from its k-point to the true top, and the gap of 0.7 eV is HSE06's by our DFT code.", "As the Fermi level rises through the gap, the defect's charge goes from +1 to 0. (+1/0) is shallow: no deeper state of its electron was found, and a hydrogen-like model with a calculated band mass of 0.098 free-electron masses binds it by under 0.01 eV. No negative state was found to be stable in the gap (though the crossing (+1/−1) lies only 0.38 eV inside the conduction band).", "Counting from the valence-band top, the study from r²SCAN's energies, in the same gap, has (+1/0) at 0.67 eV.", "At a charge of +1, one S atom nearby moves 2.5 Å, into the empty site, and then has 3 S at 2.08 to 2.46 Å.", "At a charge of +1 it has in effect become S on Sb's site beside a vacancy of S. No barrier to that change was calculated, so a plain vacancy may persist, with other levels. With so narrow a gap in r²SCAN the bands are far from parabolic, so the band mass is rough, and so is a shallow level's depth. Only the nearest neighbours are listed, so longer bonds may be left out.", "The study in r²SCAN has these doubts, which the hybrid hasn't tested. With the Fermi level at the conduction-band bottom, Cu on Sb's site and a distant vacancy of Cu together cost 1.3 eV less, so there this vacancy may turn into such a pair.", "In r²SCAN the crystal's bands meet or nearly do, so its step to the valence-band top is rough."]}, "run_times": {"this_property": ["Our DFT code, r²SCAN single point (8 atoms, 75 k-points): 9 s on 4 vCPUs (AMD EPYC).", "Our DFT code, HSE06 single point with band energies, 2 runs (8 atoms, 5×5×5 k-mesh): 37 s (bands at 2 k-points) and 1.8 min (bands at 3 k-points) on 16 vCPUs (AMD EPYC).", "Our DFT code, HSE06 single point (8 atoms, 5×5×5 k-mesh): 39 s on 16 vCPUs (AMD EPYC).", "Our DFT code, r²SCAN single point with band energies (8 atoms, 147 k-points, bands at 4 k-points): 6 s on 4 vCPUs (AMD EPYC 9R45).", "Our DFT code, r²SCAN DFPT permittivity and Born charges with their ground state (8 atoms, 75 k-points): 9.4 min on 4 vCPUs (Intel Xeon 6975P-C).", "Our DFT code, r²SCAN DFPT Γ-point phonons with their ground state (8 atoms, 75 k-points): 47 min on 4 vCPUs (Intel Xeon Platinum 8259CL).", "pydefect, finite-size charge corrections, 54 runs: 2 to 3 s each on 4 vCPUs, summing to 1.9 min.", "Its runs, timed or not, include those on the perfect crystal, and the semilocal search for the defect's structures."]}}